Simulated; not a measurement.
{"formula": "TaWCr4", "space_group": "F-43m", "property": "relaxed structure and formation energy", "method": {"name": "r²SCAN", "program": "dft", "known_error": "On magnetic metals in our tests, it missed measured formation enthalpies by 0.08 eV per atom and volumes by 2% on average. Its competing phases and elements may have used any of our builds. Put on one zero, their energies agreed within 0.13 meV per atom in nine of ten, but about one magnetic run in fifty ended in another state."}, "notes": ["A learned potential took the relaxation's first steps, and DFT finished it. No distortion of lower symmetry was looked for, except any that an order of spins or orbitals brings, so the crystal may be unstable against one.", "The values with spin–orbit coupling rest on a further run, with no atom moved and the spins started along c. All the others leave it out.", "The hull is built from a list of measured and predicted phases of these elements, in the same method. Most of those were relaxed by a learned potential and then loosely by DFT, which in a few left the potential's cell as it was.", "In our tests the cohesive energies of 22 transition metals missed by 0.4 eV per atom on average, and a compound carries its elements' errors in proportion.", "The states at the Fermi level are averaged over about 0.1 eV.", "The formation energy is relative to bcc Ta, bcc W and antiferromagnetic bcc Cr.", "Our list of phases has no other structure of this formula, so none was compared.", "r²SCAN puts the magnetic metals Cr, Fe and Co too low in energy beside many of their compounds, so one that has been made can seem unstable, most of all where that element is among its competing phases. In our tests, the formation energies of CoSb, Co₂P, Zr₂Co, HfCo₂, FeGe, FeSi and Cr₃Si lay about 0.1 to 0.2 eV per atom above measured ones, but those of Pt's alloys with Cr or Fe (CrPt₃, FePt, FePt₃ and Fe₃Pt) lay about as far below."], "caution": "Some of these results are doubtful; see the notes after them.", "structure": {"cell": {"a": 6.83}, "sites": [["Ta", "4a", 0, 0, 0], ["W", "4c", 0.25, 0.25, 0.25], ["Cr", "16e", 0.6248, 0.6248, 0.6248]], "relaxed_in": "r²SCAN", "before_relaxation": {"source": "a calculated one from the Alexandria database", "space_group": "F-43m", "cell": {"a": 6.873}, "sites": [["Ta", "4a", 0, 0, 0], ["W", "4c", 0.25, 0.25, 0.25], ["Cr", "16e", 0.6249, 0.6249, 0.6249]]}}, "values": {"formation_energy_eV_per_atom": 0.171, "energy_above_hull_meV_per_atom": 207, "cohesive_energy_eV_per_atom": 4.81, "band_gap_eV": 0.0, "states_at_fermi_level_per_eV_per_atom": 1.28, "unenhanced_sommerfeld_coefficient_mJ_per_K2_per_mol_of_atoms": 3.02, "density_g_per_cm3": 11.94, "volume_Å3_per_atom": 13.27, "magnetic_order": "ferromagnetic", "kind_of_order_is_decided_in_this_method": false, "net_moment_μB_per_formula_unit": 0.57, "formation_energy_with_spin_orbit_eV_per_atom": 0.167, "band_gap_with_spin_orbit_eV": 0.0, "dimensions_of_bonding": 3, "is_polar": false, "nearest_neighbours_Å": {"Cr–Cr": 2.41, "Ta–Cr": 2.83, "W–Cr": 2.83}, "neighbours": {"Ta": "12 Cr at 2.83 Å and 4 W at 2.96 Å", "W": "12 Cr at 2.83 Å and 4 Ta at 2.96 Å", "Cr": "6 Cr (3 at 2.41 and 3 at 2.42 Å), 3 W at 2.83 Å and 3 Ta at 2.83 Å [icosahedron]"}, "lowest_mixture_of_other_formulas": [{"formula": "Cr", "share_of_atoms": 0.667}, {"formula": "TaW", "space_group": "Imma", "share_of_atoms": 0.333, "formation_energy_eV_per_atom": -0.107, "structure_is_from": "OQMD"}], "energy_above_that_mixture_meV_per_atom": 207}, "notes_on_the_results": {"notes": ["The magnetic order is undecided, since the lowest states are too close to rank with confidence. DFT often gives a metal weak moments that the real one lacks, so this one's may not be real.", "Its states at the Fermi level have no value with spin–orbit coupling, since the ground state and the further runs with it and without it don't all have the same net moment, which may or may not be the coupling's doing.", "The moments vanish in a run with spin–orbit coupling, so the magnetic order that is given may exist only without it."]}, "run_times": {"relaxation_and_ground_state": ["The learned potential PET-OMat, first guess at the structure, which DFT may not use (6 atoms): 10 s on 4 vCPUs (AMD EPYC).", "r²SCAN single point, 19 runs: from 4 s (6 atoms, 432 k-points, light settings) to 82 s (12 atoms, 256 k-points, spin-polarised, light settings) on 4 vCPUs (Intel Xeon), summing to 9.2 min.", "r²SCAN single point (12 atoms, 500 k-points, spin-polarised): 24 s on 16 vCPUs (Intel Xeon).", "r²SCAN relaxation, 2 runs (6 atoms, 8×8×8 k-mesh, 4 steps): 13 s and 25 s (spin-polarised) on 4 vCPUs (Intel Xeon).", "r²SCAN relaxation, 4 runs (12 atoms, spin-polarised): from 21 s (216 k-points, 6 steps) to 84 s (216 k-points, 8 steps) on 16 vCPUs (Intel Xeon), summing to 3.3 min.", "r²SCAN single point with band energies (6 atoms, 10×10×10 k-mesh, bands at 108 k-points, spin-polarised): 35 s on 4 vCPUs (Intel Xeon).", "r²SCAN single point with density of states (6 atoms, 6×6×6 k-mesh, 12×12×12 k-mesh for the density of states, spin-polarised): 14 s on 4 vCPUs (Intel Xeon).", "r²SCAN+SOC single point with density of states, 2 runs (6 atoms, 6×6×6 k-mesh, 12×12×12 k-mesh for the density of states): 23 to 27 s each on 16 vCPUs (Intel Xeon).", "r²SCAN+SOC single point with density of states (6 atoms, 6×6×6 k-mesh, 12×12×12 k-mesh for the density of states): 92 s on 16 vCPUs (AMD EPYC).", "Together these used 2.3 vCPU-hours."]}}